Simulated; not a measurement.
{"film": "amorphous HfAl₂O₅", "gas": "H₂", "method": "Plane-wave PAW DFT in VASP 6.6.1, at Γ, in fixed periodic cells with one neutral molecule or atom of the gas. The learned potential PET-MAD-S 1.6, with D3, proposed the sites and paths, and chose the optimiser's steps. Any structure here was then relaxed on r²SCAN+rVV10's own forces, with a cutoff of 400 eV and VASP's standard PAW datasets for most non-metals. Those settings also gave the vibrations, and leave multiple bonds such as N₂'s about 1% too long. Energies are single points at those structures, with more accurate datasets and a cutoff of 600 eV, in r²SCAN+rVV10, rev-vdW-DF2, PBE0-D3(BJ) and r²SCAN. The last lacks long-range dispersion, and any of them may prefer another site or path than the first's. Spin is assumed to be absent. Energies have no zero-point or thermal term, unless they say so.", "cells": "The film is modelled by 6 periodic cells, with no surface, which were chosen from 8 for a low energy and a wide gap. First the learned potential PET-MAD-S 1.6 quenched them from the melt at a median of about 70 K/ps, with springs to keep hot anions from pairing. r²SCAN, in an earlier build of our DFT code, then aged each by keeping whichever of over 100 local disturbances lowered it, and r²SCAN+rVV10 relaxed it to zero stress. This case tried 5 of them, with their atoms relaxed again in VASP.", "check_against_measurements": "This case has no verdict of its own. r²SCAN+rVV10's medians, with zero-point energy, were compared with measurements by marks that were set beforehand. Plain, melt-quenched amorphous SiO₂ passes, against silica glass. For He, Ne, H₂, O₂, Ar and N₂ the barriers to diffusion are off by 0.11 eV (14%) on average, and the permeabilities, at 200 to 1,000 °C, by a factor of 5. With Kr too, the permeabilities' activation energies are off by 0.16 eV (19%). Ar's barriers are too high, and O₂'s and N₂'s too low. SiO₂ of ordinary density that was built by bond switching is too open: its permeabilities are about 30 times too high, and their activation energies just miss their mark of 25%. A looser set of four barriers to diffusion, whose real films may differ from these cells, is off by 44%, and misses its mark of 35%. He's in amorphous ZrSiO₄ is within 1%, and water's is too low by under 10% in SiO₂ and by about a quarter in porous SiCOH, but H₂'s in hydrogenated carbon is six times too high. Against membranes that probably have pores or defects, with no mark, the activation energies of He and H₂ in SiC:H are six to eight times too high, and in the most methylated SiCOH, He's is about 20% too high and CO₂'s a third of the measured one. So a deposited film may pass a gas far more easily than these cells do.", "known_errors": "These are of the barrier to permeation in r²SCAN+rVV10, with percentages of the values' mean size. A case's cells scatter by 0.42 eV (37%) on average, as a standard deviation, so a median of five is itself rough. In cells of 22 films, nearly all of light elements, eight k-points or single points in a second code (our DFT code) each moved it by under 0.01 eV (under 1%) on average. Relaxing at the final settings moved it by 0.02 eV (1%), mostly through one cell that fell by a fifth. In the learned potential, eight copies of the cell with one molecule lowered it by 0.04 eV (3%) on average, and by up to 0.12 eV, in the 20 that converged. A harder search from another seed gave the same value, to 0.03 eV, in 24 of 28 cells, a lower one in two, a higher one in one, and no path in one. ", "film_alone": {"atoms_in_a_cell": {"Al": 28, "Hf": 14, "O": 70}, "density_g_per_cm3": 5.81, "median_gap_at_Γ_eV": {"r²SCAN+rVV10": 4.54, "rev-vdW-DF2": 3.98, "PBE0-D3(BJ)": 6.43, "r²SCAN": 4.63}}, "definitions": "A cell's path is the lowest that was found on which the gas can go on without end, in any one direction, through the periodic film. A window is a narrow place between two voids, and a top is a maximum of the energy along a path. The barrier to permeation is the highest top's energy minus the free gas's, and is negative where the whole path lies below that. The barrier to diffusion is that top's energy minus the cell's lowest site's, for a gas that has come to equilibrium among the sites. The gas has to stay whole, with no new covalent bond, though it may bind to a metal's ion, and H₂O, NH₃, HF and H₂ to any cation. Nothing here includes pinholes, cracks, grain boundaries, pores wider than a cell or transport after a reaction, any of which can carry far more in a real film. The potential searched the windows, dropping any hop in which the gas reacts, and it alone shows that a path joins up. DFT converged those of its tops that could be the highest, and their rivals, and then relaxed to both sides of the highest. A ring is a loop of the film's bonds at that top. The gas is followed in straight lines from the top to the minima on both sides, and may cross the smallest ring well before or after the top, which counts only if that ring is still whole. A larger ring is also named if one was found around the gas at the top. A top's lowest vibration is taken for the one along the path, and is left out. The gas's vibrations are harmonic, with the film held. One whose force constant is negative or under 0.05 eV/Å² is listed as soft, and is raised to that wherever it's used. The film's strain energy is that of its atoms as they stand, with the gas taken away, minus the relaxed film's. Two of the film's atoms count as bonded up to 0.33 Å beyond their covalent radii's sum, but not a metal to a metal, Si or Ge, nor two cations that only share an edge. A bond is listed as broken or made only if their distance also changes by more than 0.5 Å.", "cells_with_a_value": 4, "doubts": ["Some of these results are doubtful; see the notes after them."], "median_barrier_to_permeation_eV": {"r²SCAN+rVV10": 1.65, "rev-vdW-DF2": 1.77, "PBE0-D3(BJ)": 1.52, "r²SCAN": 1.77}, "methods_with_dispersion_agree_on_that": {"on_the_sign": true, "spread_eV": 0.25, "as_a_percent_of_r²SCAN+rVV10's": 15}, "median_barrier_to_diffusion_eV": {"r²SCAN+rVV10": 1.41, "rev-vdW-DF2": 1.46, "PBE0-D3(BJ)": 1.35, "r²SCAN": 1.4}, "r²SCAN+rVV10's_medians_with_the_gas's_zero-point_energy_eV": {"permeation": 1.83, "diffusion": 1.45}, "rough_permeability": {"about": "By transition-state theory at each cell's highest top alone: (kT/h) × (q_top/q_gas) × exp(−E/kT) × L²/(3V) ÷ RT. E is the barrier to permeation with no zero-point energy, L the path's repeat and V the cell's volume. q_top is the partition function of the gas's vibrations there, less the lowest, and q_gas the free ideal gas's in a unit volume, both from the bottoms of their wells. Every method takes r²SCAN+rVV10's vibrations. For a dilute gas, the flux through a film is this times the difference in pressure, divided by the thickness. It leaves out other paths and tops, tunnelling, the film's own motion and any change in the film on heating. It's therefore uncertain by a power of ten at best, and by many where the barrier is high, the film is cold or the cells differ.", "median_log10_of_mol_per_m_s_Pa": {"25 °C": {"r²SCAN+rVV10": -43.6, "rev-vdW-DF2": -45.7, "PBE0-D3(BJ)": -41.6, "r²SCAN": -45.5}, "200 °C": {"r²SCAN+rVV10": -32.5, "rev-vdW-DF2": -33.9, "PBE0-D3(BJ)": -31.2, "r²SCAN": -33.7}, "400 °C": {"r²SCAN+rVV10": -26.9, "rev-vdW-DF2": -27.8, "PBE0-D3(BJ)": -26.0, "r²SCAN": -27.7}}, "r²SCAN+rVV10's_in_each_cell": {"25 °C": [-39.0, -48.1, -54.3, -39.2], "200 °C": [-29.5, -35.4, -39.4, -29.7], "400 °C": [-24.7, -28.9, -31.8, -24.9]}}, "by_cell": {"cell 1": {"search": "The potential tried 71 windows and relaxed 17 hops among 31 sites, in 17,017 force calls. The path repeats after 11.0 Å. DFT was run at 3 of its 5 tops, and at 0 of rival paths.", "highest_top": {"energy_above_the_free_gas_eV": {"r²SCAN+rVV10": 1.4, "rev-vdW-DF2": 1.51, "PBE0-D3(BJ)": 1.28, "r²SCAN": 1.52}, "r²SCAN+rVV10": {"it_is": "a converged saddle", "zero-point_energy_above_the_free_gas's_eV": 0.16, "gas's_wavenumbers_per_cm": [380, 540, 570, 1050, 4410], "gas's_bonds_Å": [0.739], "nearest_contacts_Å": "H···O 2.08, H···O 2.09, H···O 2.19, H···Al 2.34, H···O 2.38, H···O 2.57", "gas's_Bader_charge": -0.03, "from_its_centre_to_the_untouched_film's_nearest_atom_Å": 1.5, "film's_largest_move_Å": "O 0.65", "film's_strain_energy_eV": 0.65, "film's_bonds_changed": "none", "gas's_atoms_from_its_centre_Å": "H -0.17 0.22 -0.24; H 0.17 -0.22 0.24", "film's_atoms_within_4_Å_of_that_centre": "O 0.08 -1.87 -1.03; O -0.37 2.08 0.70; Al -0.77 0.92 2.05; O 0.76 0.01 2.34; O -2.61 -0.25 0.41; Al 1.27 2.41 0.10; O -1.50 1.38 -1.84; O 2.04 1.47 -1.14; Hf -1.79 -2.12 -0.64; O 2.78 -0.76 0.16; Hf 1.95 -2.15 -1.05; Al 2.47 -0.07 1.91; Al -1.31 2.80 -0.73; Al -3.04 0.73 -1.11; O 2.65 1.66 1.24; O -1.52 -0.35 3.08; O -2.70 -0.98 -2.09; O 1.27 -3.23 0.94; O 0.42 3.30 -1.52; Al -1.13 0.96 -3.51; Al 0.06 -0.90 3.80; O 0.72 1.11 -3.70; O 2.05 -1.54 -3.06"}}, "barrier_to_diffusion_eV": {"r²SCAN+rVV10": 0.86, "rev-vdW-DF2": 0.89, "PBE0-D3(BJ)": 0.79, "r²SCAN": 0.85}, "the_step_across_that_top_in_r²SCAN+rVV10": {"gas's_move_Å": 3.5, "film's_largest_move_Å": 0.8, "smallest_ring_found_that_the_gas_passes_through": "Al₄Hf₂O₆", "top_above_the_minima_on_its_two_sides,_at_the_relaxations'_settings_eV": [0.68, 0.62]}}, "cell 2": {"search": "The potential tried 71 windows and relaxed 39 hops among 36 sites, in 28,695 force calls. The path repeats after 10.7 Å. DFT was run at 2 of its 7 tops, and at 0 of rival paths.", "highest_top": {"energy_above_the_free_gas_eV": {"r²SCAN+rVV10": 1.9, "rev-vdW-DF2": 2.03, "PBE0-D3(BJ)": 1.76, "r²SCAN": 2.01}, "r²SCAN+rVV10": {"it_is": "a converged saddle", "zero-point_energy_above_the_free_gas's_eV": 0.19, "gas's_wavenumbers_per_cm": [550, 680, 880, 1010, 4370], "gas's_bonds_Å": [0.74], "nearest_contacts_Å": "H···O 1.93, H···O 1.95, H···O 2.23, H···O 2.24, H···Al 2.26, H···Al 2.36", "gas's_Bader_charge": -0.05, "from_its_centre_to_the_untouched_film's_nearest_atom_Å": 1.59, "film's_largest_move_Å": "O 0.58", "film's_strain_energy_eV": 0.76, "film's_bonds_changed": {"broken": {"Al–O": 1}, "made": {"Hf–O": 1}}, "gas's_atoms_from_its_centre_Å": "H 0.21 0.29 0.10; H -0.21 -0.29 -0.10", "film's_atoms_within_4_Å_of_that_centre": "O 0.39 -1.84 -1.06; O -0.13 1.70 1.39; Al 1.77 -1.36 -0.05; O 1.32 -0.92 1.62; O -1.74 1.03 -1.07; O 0.75 0.90 -2.20; Al -0.87 0.06 -2.36; Al -0.94 2.34 -0.05; Hf -0.21 0.09 2.62; O -1.66 -1.33 2.20; Al -0.75 -3.03 -0.38; O -1.60 -1.56 -2.46; O 3.08 -0.70 -1.13; O -3.02 0.74 1.30; O 3.07 1.20 1.15; O 0.41 3.50 -0.17; O -2.37 -2.67 0.15; Al 2.78 -0.08 2.30; Hf 1.76 2.89 1.33; Al -3.29 -1.07 1.27; O 1.67 1.08 3.22; O 2.27 -3.03 0.19; Al -3.47 1.55 -0.34; O -0.23 -3.68 1.18; Hf 2.41 -0.05 -3.04"}}, "barrier_to_diffusion_eV": {"r²SCAN+rVV10": 1.56, "rev-vdW-DF2": 1.62, "PBE0-D3(BJ)": 1.5, "r²SCAN": 1.55}, "the_step_across_that_top_in_r²SCAN+rVV10": {"gas's_move_Å": 3.0, "film's_largest_move_Å": 0.3, "smallest_ring_found_that_the_gas_passes_through": "Al₃Hf₂O₅", "top_above_the_minima_on_its_two_sides,_at_the_relaxations'_settings_eV": [1.12, 0.87]}}, "cell 3": {"search": "The potential tried 74 windows and relaxed 67 hops among 40 sites, in 48,925 force calls. The path repeats after 10.5 Å. DFT was run at 3 of its 11 tops, and at 8 of rival paths. It found a dip beside the highest, and so searched on beyond that.", "highest_top": {"energy_above_the_free_gas_eV": {"r²SCAN+rVV10": 2.25, "rev-vdW-DF2": 2.26, "PBE0-D3(BJ)": 2.1, "r²SCAN": 2.37}, "r²SCAN+rVV10": {"it_is": "a converged saddle", "zero-point_energy_above_the_free_gas's_eV": 0.21, "gas's_wavenumbers_per_cm": [740, 830, 900, 1120, 4190], "gas's_bonds_Å": [0.748], "nearest_contacts_Å": "H···O 1.74, H···O 2.01, H···Al 2.03, H···O 2.04, H···O 2.14, H···Al 2.15", "gas's_Bader_charge": -0.09, "from_its_centre_to_the_untouched_film's_nearest_atom_Å": 1.61, "film's_largest_move_Å": "O 0.52", "film's_strain_energy_eV": 0.84, "film's_bonds_changed": {"broken": {"Al–O": 1}}, "gas's_atoms_from_its_centre_Å": "H 0.33 0.15 -0.08; H -0.33 -0.15 0.08", "film's_atoms_within_4_Å_of_that_centre": "Al 0.18 -1.01 -1.73; O -1.89 -0.70 -0.48; O 0.70 1.97 0.70; O 1.71 -1.21 -0.71; Al 0.79 0.70 1.95; O 0.13 -1.04 1.97; O 0.26 0.67 -2.29; Al -2.37 1.02 -0.22; O -0.22 -2.63 -1.02; Hf 0.84 2.36 -1.34; O -1.75 1.95 1.22; Hf 1.21 -2.59 0.87; O -1.77 1.92 -1.59; O 2.67 1.36 -1.34; Hf -2.07 -2.61 0.02; O -0.30 1.16 3.30; O 2.46 0.62 2.43; Al -0.51 3.33 1.08; Al -1.34 -1.33 3.02; O 0.19 -1.55 -3.42; Al -1.16 1.49 -3.30; Al -2.07 1.49 2.90; Hf 3.38 -0.87 -1.75; O -2.23 -2.50 2.07"}}, "barrier_to_diffusion_eV": {"r²SCAN+rVV10": 2.02, "rev-vdW-DF2": 1.97, "PBE0-D3(BJ)": 1.92, "r²SCAN": 2.01}, "the_step_across_that_top_in_r²SCAN+rVV10": {"gas's_move_Å": 0.8, "film's_largest_move_Å": 1.3, "top_above_the_minima_on_its_two_sides,_at_the_relaxations'_settings_eV": [0.11, 0.9]}}, "cell 5": {"search": "The potential tried 72 windows and relaxed 38 hops among 35 sites, in 26,121 force calls. The path repeats after 10.9 Å. DFT was run at 2 of its 6 tops, and at 3 of rival paths.", "highest_top": {"energy_above_the_free_gas_eV": {"r²SCAN+rVV10": 1.39, "rev-vdW-DF2": 1.51, "PBE0-D3(BJ)": 1.28, "r²SCAN": 1.5}, "r²SCAN+rVV10": {"it_is": "a converged saddle", "zero-point_energy_above_the_free_gas's_eV": 0.18, "gas's_wavenumbers_per_cm": [370, 670, 790, 1020, 4380], "gas's_bonds_Å": [0.739], "nearest_contacts_Å": "H···O 1.79, H···O 1.98, H···O 2.20, H···O 2.24, H···Al 2.26, H···Al 2.39", "gas's_Bader_charge": -0.04, "from_its_centre_to_the_untouched_film's_nearest_atom_Å": 1.85, "film's_largest_move_Å": "O 0.35", "film's_strain_energy_eV": 0.38, "film's_bonds_changed": "none", "gas's_atoms_from_its_centre_Å": "H -0.21 -0.14 -0.27; H 0.21 0.14 0.27", "film's_atoms_within_4_Å_of_that_centre": "O 1.91 0.46 0.74; O -2.17 0.07 -0.19; Al -1.53 1.69 -0.26; O 1.04 -1.78 -1.05; O 0.09 2.37 0.01; Al -0.59 -2.38 -1.02; O -1.27 -2.29 0.61; Hf 2.37 -1.51 0.62; Hf 2.00 2.05 -0.70; Al -2.64 -1.15 0.95; O -1.78 1.53 -2.06; Al -2.50 -0.17 -1.92; O -1.59 -1.65 -2.32; O -2.16 2.59 1.11; Al -0.34 -2.96 1.94; O 1.30 -3.02 1.41; Hf 2.32 0.94 2.69; O -2.44 -0.85 2.62; O 1.36 2.40 -2.45; O 2.31 -1.09 2.72; Al 2.21 -1.98 -2.41; O 1.03 2.56 2.73; Hf -0.29 3.66 1.56"}}, "barrier_to_diffusion_eV": {"r²SCAN+rVV10": 1.26, "rev-vdW-DF2": 1.3, "PBE0-D3(BJ)": 1.21, "r²SCAN": 1.25}, "the_step_across_that_top_in_r²SCAN+rVV10": {"gas's_move_Å": 3.9, "film's_largest_move_Å": 0.2, "smallest_ring_found_that_the_gas_passes_through": "Al₃Hf₂O₅", "top_above_the_minima_on_its_two_sides,_at_the_relaxations'_settings_eV": [1.12, 1.25]}}}, "notes_on_the_results": {"doubts": ["The gas broke up or bonded to the film in 34 of the learned potential's 1214 relaxations to a site, and in r²SCAN+rVV10's runs at 1 of 41 sites and tops. Those runs are left out. Many starts force it into tight places, so that share isn't a likelihood. Such a reaction could hold it more tightly, or carry it through in another form. A path also has to go round any hop in which it reacts, which can make the barrier far higher.", "There is no value in cell 4. r²SCAN+rVV10 was run at 2 of the proposed tops, which left no path whose highest top it had converged. The gas reacted at 1.", "A cell with no path may be one of the higher ones, which would leave the medians too low.", "In cell 3, r²SCAN+rVV10 confirmed no saddle at 1 of the path's tops, and slid well aside and below the proposal there, so the value may be too low."]}, "run_times": ["r²SCAN+rVV10 relaxation and vibrations of the free gas, in VASP (2 atoms): 198 s on 16 vCPUs (AMD EPYC).", "single points in r²SCAN+rVV10, then rev-vdW-DF2, then r²SCAN, then PBE0-D3(BJ), in VASP, 15 runs (2 to 114 atoms): 162 to 2,817 s each on 16 vCPUs (AMD EPYC, Intel Xeon).", "r²SCAN+rVV10 relaxation of the film alone, in VASP, 10 runs (112 atoms): 220 to 829 s each on 16 vCPUs (AMD EPYC, Intel Xeon).", "the search for sites and paths with the learned potential PET-MAD-S 1.6, 5 runs (114 atoms): 2,715 to 7,511 s each on 16 vCPUs (AMD EPYC).", "r²SCAN+rVV10 relaxation of the gas at a site, in VASP, 18 runs (114 atoms): 157 to 358 s each on 16 vCPUs (AMD EPYC, Intel Xeon).", "r²SCAN+rVV10 search for the saddle at a top, in VASP, 24 runs (114 atoms): 349 to 4,575 s each on 16 vCPUs (AMD EPYC, Intel Xeon).", "r²SCAN+rVV10 relaxations from both sides of the highest top, in VASP, 4 runs (114 atoms): 1,219 to 2,047 s each on 16 vCPUs (AMD EPYC).", "single points in r²SCAN+rVV10, in VASP, 9 runs (112 atoms): 246 to 711 s each on 16 vCPUs (AMD EPYC, Intel Xeon).", "r²SCAN+rVV10 vibrations of the gas in the held film, in VASP, 9 runs (114 atoms): 601 to 913 s each on 16 vCPUs (AMD EPYC, Intel Xeon)."]}